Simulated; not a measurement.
{"material": "amorphous Zn₀.₉Si₀.₁O₁.₁ on GaN", "family": "amorphous insulators on GaN and silicon carbide", "design": {"channel": "GaN", "host": "Zn", "guest": "Si", "share": 0.1, "nitrogen": 0}, "what": "band alignment of amorphous Zn₀.₉Si₀.₁O₁.₁ on GaN(0001)", "method": "The line-up is the mean of 10 stacks in r²SCAN, and the insulator's edges are the median of 6 vibrating cells in dielectric-dependent PBE0. All were quenched with the learned potential PET-MAD. The channel's edges are HSE06's, with spin–orbit coupling. The code is our DFT code, but for the channel's lattice and spin–orbit shift and the permittivity, which are VASP's. The interfaces are abrupt, with no interlayer. A stack has a gap if r²SCAN gives it over 0.3 eV at its one k-point. The others are averaged in, and the barriers are unsound if they are the majority. The optical permittivity is from r²SCAN in VASP.", "check_against_measurements": {"summary": "Barriers for holes were compared with 18 photoemission values from three groups, mostly of simple oxides on GaN. A change of insulator within one group's values was 0.63 eV off, against 1.03 eV for predicting no change, but among the metal oxides alone it was hardly better than predicting no change. Barriers for electrons failed the same check (1.6 eV off, no better than no change), and oxynitrides, the interface's own dipole and the other properties are unchecked.", "properties": {"barrier for holes": {"bar": "missed, with an error in a change of 0.63 eV, where 0.5 was allowed and predicting no change gives 1.03", "least_change_taken_as_resolved": "0.65 eV"}}, "failed": {"barrier for electrons": "an error in a change of 1.63 eV, against a bar of 0.50 and 1.60 for predicting no change"}}, "known_limit": "Against 12 measured cases on GaN and SiC, ten of this method's conduction edges were within about 0.8 eV, as often high as low. MgO's was about 3 eV too low, and that of an oxide of Al and Ti 1.5 eV too high. So a change in the barrier for electrons between insulators was no better than predicting none.", "caveats": ["By our own rule, a cell is partly crystallised if its cations' strongest Bragg peak is over half a perfect crystal's. Glassy ones have 0.15 to 0.4 of it, and some lie between.", "The hybrid's gaps of these glasses can miss those of real films by about 2 eV either way. Silica's is 9.9 eV against a measured 8.9 (Afanas'ev and Stesmans, 2000), and MgO's barriers on GaN are 2.3 eV for holes and 0.1 for electrons, against a measured 1.2 and 2.8 (Supardan and colleagues, 2019)."], "against_photoemission": "This very pair wasn't compared. In the check's ZnO on GaN, the barrier for holes is 0.71 eV below one group's measured value. This design may miss by another amount.", "percent_of_stacks_with_a_gap": 100.0, "channel_gap_ev": 3.154, "values": {"electron_barrier_ev": -0.032, "hole_barrier_ev": 0.625, "insulator_gap_ev": 3.747, "density_g_cm3": 4.844, "optical_permittivity": 3.668}, "standard_errors_of_sampling": {"electron_barrier_ev": 0.108, "hole_barrier_ev": 0.118, "insulator_gap_ev": 0.069, "density_g_cm3": 0.06, "optical_permittivity": 0.055}, "partly_crystallised_but_counted_with_the_rest": {"stacks": "0 of 10", "cells_of_the_glass": "0 of 6"}, "definitions": "The barrier for holes is the channel's valence edge less the insulator's, and that for electrons is the insulator's conduction edge less the channel's. By our own rule, the glass's valence edge passes over one filled level for every 20 anions, which in oxides usually puts it 0.2 to 0.7 eV under the highest, and with nitrogen can put it further. Its conduction edge passes over up to as many empty levels that are spread over fewer than ten atoms.", "run_times": ["r²SCAN and HSE06 on the channel's crystal in our DFT code (4 atoms): 11 s on 16 vCPUs (Intel Xeon).", "melt, quench and vibrations of the glass with PET-MAD, 6 runs (137 atoms): 2,350 to 3,089 s each on 4 vCPUs (AMD EPYC).", "r²SCAN relaxation of the glass in our DFT code, 6 runs (137 atoms): 147 to 1,502 s each on 16 vCPUs (AMD EPYC, Intel Xeon).", "levels of the glass in our DFT code, once with HSE06 and twice with dielectric-dependent PBE0, 6 runs (137 atoms): 474 to 1,198 s each on 16 vCPUs (AMD EPYC, Intel Xeon).", "melt and quench of the insulator on the channel with PET-MAD, 10 runs (322 atoms): 1,281 to 2,316 s each on 16 vCPUs (AMD EPYC).", "r²SCAN relaxation of the stack in our DFT code, 10 runs (412 atoms): 392 to 889 s each on 16 vCPUs (AMD EPYC, Intel Xeon)."]}